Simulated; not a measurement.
{"film": "amorphous In–Ga–Zn oxide (In:Ga:Zn = 2:1:2)", "defect": "an oxygen vacancy", "method": "Plane-wave PAW DFT in VASP 6.6.1, with the potentials In_d, Ga_d_GW, Zn, O and H, at 450 eV, in a periodic amorphous cell of about 72 metal atoms, made self-consistent at the one k-point (¼, ¼, ¼). Each run begins with a rough one in PBEsol, which in a charged cell gives a BRMIX warning, as it starts from neutral atoms. Every run is a single point at a structure that r²SCAN relaxed in our DFT code, in a cell that a learned potential had quenched. A defect's structure is a minimum from a search about one site. It needn't be the lowest there, nor its charge the stable one. The cell has one defect for about 100 O, and a uniform background cancels any charge. Its O are matched to the perfect film's by the least movement, which also names any vacant site, and a distance from the defect is from the nearest of that site and its H. r²SCAN and LAK are meta-GGAs, and HSE06 is a screened hybrid. A shift is a core electron's binding energy, as XPS sees it, less its element's mean in the perfect cell. An initial-state shift has no hole, and is that of the depth of r²SCAN's 1s level, for the metals too. A shift with the hole comes from the cost in total energy of taking an electron from one atom's O 1s, In 3d, Ga 2p or Zn 2p shell and out of the cell, while the valence electrons relax, without spin, and the atoms and the other core electrons are held. That cost less the 1s level's depth is set against its mean over eight O, or two atoms of that metal, drawn at random from the perfect cell, and the difference is added to the initial-state shift. A defect's cell is aligned with the perfect one on the levels of the half of the atoms that lie furthest from the defect. The atoms described are any hydroxyl's O, the nearest metal to any H on metal and, where electrons are trapped, the nearby metal or pair of metals whose spheres gain most s electrons in r²SCAN. Beside an H, those must also match the metals that hold the electrons in our DFT code. If that leaves no O or no metal, the most changed one is added, which is that within 4 Å whose 1s level the defect moves most, up or down. In, Ga and Zn count as bonded to O within 2.65, 2.35 and 2.5 Å, and to H within 2.45, 2.2 and 2.25, and H to O within 1.3.", "film's_making": "The film is modelled by 7 cubic, periodic and stoichiometric cells of 161 atoms, with no surface and no hydrogen of their own. A learned potential cooled each from a melt, at 10 K/ps from 1,900 to 700 K, at no pressure. 1 more of this film's cells was dropped for beginning to crystallise. r²SCAN relaxed the cells to zero pressure, though a cube keeps a shear stress of about 1 GPa, and aged them: it put a vacancy (neutral, and +2) or a proton at each O, or a hydride beside each metal atom, relaxed, undid that and relaxed again, and kept any form that was over 0.04 eV lower with no O–O or metal–metal bond. A wider search can still find lower ones. A sputtered or ALD film isn't made so, and its structure may differ.", "known_errors": "An initial-state shift can have the wrong sign beside a defect: in our first 450 or so defects, r²SCAN's hole added 0.4 to 1.0 eV at a hydroxyl, and took 0.3 to 1.0 eV from a metal with trapped electrons, 0.2 ± 0.1 from a hydride's metal and 0.1 ± 0.2 from an O beside a vacancy. Beside a charged defect that was alone, with no free carriers, the shifts would be roughly 0.2 eV higher for each positive charge and lower for each negative one, which can be 100% of them, and that isn't added. The few drawn atoms leave the zero of the shifts with a hole unsure by about 0.04 eV, or 8% of a shift of 0.5 eV. In five defects' cells, a cutoff of 600 eV or four k-points moved r²SCAN's shifts by at most 0.01 eV, or 2% of their mean size. Between gases, such shifts were within about 5% of those of PySCF with all electrons, though each metal had only two or three gases. No larger cell was tried, and no second code has repeated a film.", "lab_check": "Against hydroxyls' measured O 1s shifts in eight crystalline hydroxides and oxyhydroxides, r²SCAN's were 14% (0.16 eV) off on average, mostly too small, which passes our bar of 25%. LAK's and HSE06's were 12% off. In amorphous InGaZnO₄, ZnGa₂O₄ and ZnAl₂O₄, seven separations of O 1s from a metal's line, less the same in that metal's own oxide, were 92% (0.23 eV) off in r²SCAN, which misses that bar, though the sources themselves scatter by 0.1 to 0.3 eV. The shifts of metal–metal bonds in GaSe and InSe had the right sign and were 33% too small, but are too few for a test. No shift at a vacancy or a hydride was checked.", "series": "XPS shifts: oxygen vacancies in amorphous In–Ga–Zn oxide (In:Ga:Zn = 2:1:2)", "cell": {"name": "cell 7, site 113", "atoms_with_no_defect": "In28 Ga14 Zn28 O91", "side_Å": 12.69, "film's_density_g/cm³": 6.03}, "charge": "0", "metals_about_the_vacant_site_in_the_perfect_film": "InGaZn", "atoms_within_4_Å_of_the_defect_or_described_below,_by_their_numbers_in_this_cell,_xyz_in_Å": "the vacant site: 0.00 0.00 0.00; Ga 41: 1.54 0.80 0.10; Zn 66: -0.46 1.27 -1.24; Zn 44: 0.46 -1.00 2.37; O 136: -1.59 -0.96 1.96; O 124: -2.35 0.99 -0.97; O 116: 2.16 -0.12 1.69; In 21: -1.48 -2.48 0.40; O 119: 2.66 0.22 -1.36; O 95: -0.07 0.61 -3.07; O 115: -0.11 -3.06 -1.20; O 113: 2.39 2.33 0.87; O 91: 0.18 -2.90 1.89; O 123: -1.81 2.93 1.18; Ga 36: -3.11 1.91 0.38; O 93: -3.20 -1.83 -0.68; Zn 67: 1.87 -2.90 -1.56; O 86: -0.82 3.26 -1.75; In 12: 1.92 0.83 -3.20; In 15: -3.31 -0.32 -2.21", "atoms": [{"line": "O 1s of atom 119", "is": "the most changed O within 4 Å", "neighbours_(and_how_many_O_each_metal_has)": "Ga at 1.93 Å (3 O), In at 2.06 Å (5 O), In at 2.08 Å (4 O)", "from_the_defect_Å": 2.99, "in_the_perfect_film": "Ga at 1.86 Å (4 O), In at 2.09 Å (4 O), In at 2.10 Å (6 O)", "moved_from_there_Å": 0.09, "initial-state_shift_in_r²SCAN_eV": 0.1, "of_which_the_change_from_the_perfect_film_eV": -0.42, "shift_with_the_hole_eV": {"r²SCAN": -0.04, "LAK": -0.05, "HSE06": -0.04}}, {"line": "Ga 2p of atom 41", "is": "a metal with a share of the trapped electrons", "neighbours": "O at 1.92, 1.93 and 1.94 Å; nearest metal Zn at 2.45 Å", "from_the_defect_Å": 1.74, "in_the_perfect_film": "O at 1.83, 1.86, 1.87 and 1.88 Å; nearest metal Zn at 2.98 Å", "moved_from_there_Å": 0.4, "s_electrons_gained_in_r²SCAN": 0.13, "initial-state_shift_in_r²SCAN_eV": -0.17, "of_which_the_change_from_the_perfect_film_eV": -0.28, "shift_with_the_hole_eV": {"r²SCAN": -0.57, "LAK": -0.62, "HSE06": -0.63}}, {"line": "Zn 2p of atom 66", "is": "a metal with a share of the trapped electrons", "neighbours": "O at 1.94, 1.99 and 2.09 Å; nearest metal Ga at 2.45 Å", "from_the_defect_Å": 1.84, "in_the_perfect_film": "O at 1.92, 1.93, 1.98 and 2.05 Å; nearest metal Ga at 3.06 Å", "moved_from_there_Å": 0.32, "s_electrons_gained_in_r²SCAN": 0.07, "initial-state_shift_in_r²SCAN_eV": 0.38, "of_which_the_change_from_the_perfect_film_eV": 0.31, "shift_with_the_hole_eV": {"r²SCAN": -0.26, "LAK": -0.36, "HSE06": -0.31}}], "other_atoms_within_4_Å": {"columns": "the atom (and its neighbours), its distance from the defect in Å, its initial-state shift in r²SCAN, and the change in that from the perfect film, in eV", "rows": ["Zn 44 (4 O) 2.61 0.46 -0.27", "O 136 (InGaZn, was InGaZn2) 2.70 -0.12 0.10", "O 124 (InGaZn) 2.73 -0.02 -0.10", "O 116 (GaZn3) 2.74 0.23 -0.26", "In 21 (5 O) 2.91 0.48 0.03", "O 95 (In2Zn) 3.13 -0.46 -0.17", "O 115 (InZn3) 3.28 0.29 0.11", "O 113 (Ga2Zn2) 3.45 -0.01 -0.17", "O 91 (InZn3) 3.47 0.14 0.03", "O 123 (In2Ga) 3.64 0.32 -0.09", "Ga 36 (4 O) 3.67 0.02 -0.07", "O 93 (In4) 3.75 -0.11 -0.06", "Zn 67 (4 O) 3.79 -0.07 0.04", "O 86 (In2GaZn) 3.79 0.25 -0.17", "In 12 (4 O) 3.82 -0.01 -0.15", "In 15 (6 O) 4.00 0.39 0.10"]}, "initial-state_shifts_in_r²SCAN_of_the_cell's_90_O": {"mean_change_from_the_perfect_film_of_the_11_within_4_Å_eV": -0.11, "greatest_eV": {"here": 0.78, "at_the_same_sites_in_the_perfect_film": 0.9}, "number_over_+0.8_eV": {"here": 0, "at_the_same_sites_in_the_perfect_film": 1}}, "mean_seconds_for_one_hole_on_16_vCPUs,_with_the_last_two_starting_from_r²SCAN's_orbitals": {"the start in PBEsol": 240, "r²SCAN": 414, "LAK": 537, "HSE06": 2542}, "run_times": ["r²SCAN ground state, with core levels and field gradients, in VASP, 2 runs (160 to 161 atoms): 601 to 686 s each on 16 vCPUs (AMD EPYC, Intel Xeon).", "single points with a core hole in r²SCAN, then LAK, then HSE06, in VASP, 3 runs (160 atoms): 3,377 to 4,224 s each on 16 vCPUs (AMD EPYC, Intel Xeon).", "LAK ground state, with core levels and field gradients, in VASP (160 atoms): 974 s on 16 vCPUs (AMD EPYC).", "HSE06 ground state, with core levels and field gradients, in VASP (160 atoms): 3,824 s on 16 vCPUs (Intel Xeon)."]}